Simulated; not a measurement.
{"formula": "Zr2Pt9Cu", "space_group": "P4/mmm", "property": "electric field gradients and quadrupole couplings", "method": {"name": "r²SCAN", "program": "dft", "known_error": "These runs use's own PAW data, which differ from the ground state's."}, "notes": ["The gradients are for atoms at rest. Vzz is the tensor's principal value of largest size. A coupling is the size of eQVzz/h, for the isotope's tabulated quadrupole moment Q (Stone, IAEA, INDC(NDS)-0833, 2021). A site's number counts its element's sites in the structure's order.", "Spin–orbit coupling is left out, which can move the gradients at and beside Pt. In our tests it moved some heavy elements' by next to nothing, and Bi's in Bi₂Se₃ by over half."], "caution": "Some of these results are doubtful; see the notes after them.", "structure": {"cell": {"a": 3.985, "c": 11.833}, "sites": [["Zr", "2g", 0, 0, 0.3245], ["Pt", "1c", 0.5, 0.5, 0], ["Pt", "2e", 0, 0.5, 0.5], ["Pt", "2h", 0.5, 0.5, 0.3305], ["Pt", "4i", 0, 0.5, 0.1601], ["Cu", "1a", 0, 0, 0]], "relaxed_in": "r²SCAN", "starting_structure": "a calculated one from the Alexandria database"}, "values": {"sites": {"Zr": {"Vzz_1e21_V_per_m2": -0.51, "asymmetry": 0.0, "isotope": "91Zr", "quadrupole_coupling_size_MHz": 2.18, "highest_NQR_line_MHz": 0.653}, "Pt1": {"Vzz_1e21_V_per_m2": -0.22, "asymmetry": 0.0, "Vzz_axis": "along c"}, "Pt2": {"Vzz_1e21_V_per_m2": -6.56, "asymmetry": 0.21, "Vzz_axis": "at right angles to c"}, "Pt3": {"Vzz_1e21_V_per_m2": -10.2, "asymmetry": 0.0, "Vzz_axis": "along c"}, "Pt4": {"Vzz_1e21_V_per_m2": -4.54, "asymmetry": 0.69, "Vzz_axis": "at right angles to c"}, "Cu": {"Vzz_1e21_V_per_m2": 1.19, "asymmetry": 0.0, "isotope": "63Cu", "quadrupole_coupling_size_MHz": 6.34, "highest_NQR_line_MHz": 3.17}}}, "ground_state": {"method": "r²SCAN", "program": "dft", "energy_above_hull_meV_per_atom": 5, "magnetic_order": "none"}, "notes_on_the_results": {"notes": ["At Pt1, a coarser mesh of k-points changes the gradient by 13%.", "By Löwdin's projections in the DFT code, Pt2's d orbitals hold 8.98 electrons, and dxy + dx²−y² − (dxz + dyz)/2 − dz² is +0.02, with z along the axis of Vzz; Pt3's d orbitals hold 8.97 electrons, and dxy + dx²−y² − (dxz + dyz)/2 − dz² is +0.01, with z along the axis of Vzz; Pt4's d orbitals hold 8.98 electrons, and dxy + dx²−y² − (dxz + dyz)/2 − dz² is +0.06, with z along the axis of Vzz. These counts move charge from anions to cations, so they compare only between sites with like neighbours, and to about 0.03 electron. A positive imbalance makes Vzz more positive, but uneven p orbitals, which aren't counted, often outweigh it.", "The gradient at Pt1, Pt2, Pt3 and Pt4 is what is left of large parts that cancel.", "At Zr and Cu, a coarser mesh of k-points may change the gradient by up to a quarter, or by 0.04 × 10²¹ V/m² where it is small.", "We haven't compared a gradient at Pt1, Pt2, Pt3 and Pt4 with measurement, so the known error doesn't cover it."]}, "run_times": {"this_property": ["r²SCAN single point with electric field gradients (12 atoms, 1,014 k-points): 55 s on 4 vCPUs (Intel Xeon).", "r²SCAN single point with electric field gradients on a coarser k-mesh as a check (12 atoms, 486 k-points): 16 s on 4 vCPUs (Intel Xeon).", "r²SCAN single point (12 atoms, 486 k-points): 38 s on 4 vCPUs (AMD EPYC).", "Together these used 7.3 vCPU-minutes."]}}